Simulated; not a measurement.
{"formula": "Sc4Ru2RhSn", "space_group": "R-3m", "property": "plasma frequency and Fermi velocity", "method": {"name": "r²SCAN", "program": "The DFT code and BoltzTraP2 26.3.1", "known_error": "In our tests on 28 metals, its plasma frequencies missed the measured ones by 13% in the median and were mostly too high, most of all in the magnets Fe and FeSn, at 1.7 and 2.6 times the measured."}, "notes": ["BoltzTraP2 interpolated the bands from 144 irreducible k-points. The sums over the Fermi surface are at 300 K, without spin–orbit coupling. The plasma frequency is Drude's, unscreened. All electrons are taken to have one mean free path λ, which isn't calculated. Correlations that make electrons heavier are left out."], "values": {"plasma_frequency_eV": 3.81, "rms_fermi_velocity_1e5_m_per_s": 5.77, "resistivity_times_mean_free_path_1e-16_ohm_m2": 20.3, "lowest_plasma_frequency_eV": 3.57, "highest_plasma_frequency_eV": 3.93, "resistivity_times_mean_free_path_along_best_axis_1e-16_ohm_m2": 19.1, "resistivity_times_mean_free_path_along_worst_axis_1e-16_ohm_m2": 22.9}, "structure": {"cell": {"a": 4.627, "c": 22.884}, "sites": [["Sc", "6c", 0, 0, 0.1175], ["Sc", "6c", 0, 0, 0.3701], ["Ru", "6c", 0, 0, 0.2492], ["Rh", "3a", 0, 0, 0], ["Sn", "3b", 0, 0, 0.5]], "relaxed_in": "r²SCAN", "starting_structure": "a calculated one from the Alexandria database"}, "ground_state": {"method": "r²SCAN", "program": "dft", "energy_above_hull_meV_per_atom": 40, "magnetic_order": "none"}, "notes_on_the_results": {"notes": ["The plasma frequency is 3.93 eV in the ab plane and 3.57 along c, with a root mean square of 3.81. On their own k-mesh, these sums have 0.30 states per eV and atom at the Fermi level.", "The resistivity times λ is 19.1 × 10⁻¹⁶ Ω m² in the ab plane and 22.9 along c, with a harmonic mean of 20.3."]}, "run_times": {"this_property": ["r²SCAN single point with band energies, 2 runs (8 atoms, 392 k-points): 16 s (bands at 58 k-points) and 20 s (bands at 144 k-points) on 4 vCPUs (AMD EPYC).", "r²SCAN single point with band energies (8 atoms, 392 k-points, bands at 320 k-points): 13 s on 16 vCPUs (AMD EPYC).", "BoltzTraP2, band interpolation and Boltzmann transport, 2 runs (8 atoms, 3 bands): 4 s (58 irreducible k-points) and 4 s (144 irreducible k-points) on 4 vCPUs (Intel Xeon).", "Together these used 6.4 vCPU-minutes."]}}